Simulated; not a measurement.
{"formula": "CoNiCuSi", "space_group": "F-43m", "property": "band gap", "method": {"name": "HSE06, without phonons or spin–orbit coupling", "program": "dft", "known_error": "In our tests HSE06 closed several narrow gaps, of up to 0.3 eV, and an optical one of 0.75 eV. A zero can also be false where the real crystal has a lower symmetry."}, "notes": ["The remaining notes are on the crystal's structure and ground state.", "r²SCAN puts the magnetic metals Cr, Fe and Co too low in energy beside many of their compounds, so one that has been made can seem unstable, most of all where that element is among its competing phases.", "r²SCAN can give a metal moments that are too large, or that the real one lacks, and can choose the wrong order."], "caution": "The crystal's structure or ground state is in some doubt; see the notes after the results.", "values": {"band_gap_eV": 0.0}, "structure": {"cell": {"a": 5.563}, "sites": [["Co", "4a", 0, 0, 0], ["Ni", "4b", 0.5, 0.5, 0.5], ["Cu", "4c", 0.25, 0.25, 0.25], ["Si", "4d", 0.75, 0.75, 0.75]], "relaxed_in": "r²SCAN", "starting_structure": "a calculated one from the Open Quantum Materials Database"}, "ground_state": {"method": "r²SCAN", "program": "dft", "energy_above_hull_meV_per_atom": 55, "band_gap_eV": 0.0, "magnetic_order": "antiferromagnetic"}, "notes_on_the_results": {"notes": ["The remaining notes are on the crystal's structure and ground state.", "In its magnetic order, a distortion strains the crystal by up to 0.2%, which is averaged out in the structure that is given."]}, "run_times": {"this_property": ["HSE06 single point with band energies (8 atoms, 245 k-points, bands at 7 k-points, spin-polarised): 57 s on 16 vCPUs (AMD EPYC).", "HSE06 single point (8 atoms, 245 k-points, spin-polarised): 37 s on 16 vCPUs (AMD EPYC).", "Together these used 25 vCPU-minutes."]}}